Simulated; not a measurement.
{"formula": "Ca4IrPt", "space_group": "C2/c", "property": "plasma frequency and Fermi velocity", "method": {"name": "r²SCAN", "program": "The DFT code and BoltzTraP2 26.3.1", "known_error": "In our tests on 28 metals, its plasma frequencies missed the measured ones by 13% in the median and were mostly too high, most of all in the magnets Fe and FeSn, at 1.7 and 2.6 times the measured."}, "notes": ["BoltzTraP2 interpolated the bands from 490 irreducible k-points. The sums over the Fermi surface are at 300 K, without spin–orbit coupling. The plasma frequency is Drude's, unscreened. All electrons are taken to have one mean free path λ, which isn't calculated. Correlations that make electrons heavier are left out."], "structure": {"cell": {"a": 9.123, "b": 13.274, "c": 6.309, "beta": 123.05}, "sites": [["Ca", "8f", 0.1248, 0.1751, 0.0911], ["Ca", "8f", 0.1998, 0.4419, 0.2665], ["Ir", "4e", 0, 0.0026, 0.25], ["Pt", "4e", 0, 0.6374, 0.25]], "relaxed_in": "r²SCAN", "starting_structure": "a calculated one from the Alexandria database"}, "values": {"plasma_frequency_eV": 2.68, "rms_fermi_velocity_1e5_m_per_s": 4.21, "resistivity_times_mean_free_path_1e-16_ohm_m2": 30.2, "lowest_plasma_frequency_eV": 2.14, "highest_plasma_frequency_eV": 3.37, "resistivity_times_mean_free_path_along_best_axis_1e-16_ohm_m2": 20.6, "resistivity_times_mean_free_path_along_worst_axis_1e-16_ohm_m2": 41.7}, "ground_state": {"method": "r²SCAN", "program": "dft", "energy_above_hull_meV_per_atom": 12, "magnetic_order": "none"}, "notes_on_the_results": {"notes": ["The plasma frequency is 3.37 eV at 6° from c, 2.37 along b and 2.14 at 6° from the normal to the bc plane, with a root mean square of 2.68. On their own k-mesh, these sums have 0.41 states per eV and atom at the Fermi level.", "The resistivity times λ is 20.6 × 10⁻¹⁶ Ω m² at 8° from c, 37.3 along b and 41.7 at 8° from the normal to the bc plane, with a harmonic mean of 30.2."]}, "run_times": {"this_property": ["r²SCAN single point with band energies, 5 runs (12 atoms, 175 k-points): from 14 s (bands at 74 k-points) to 29 s (bands at 320 k-points) on 16 vCPUs (AMD EPYC), summing to 1.9 min.", "BoltzTraP2, band interpolation and Boltzmann transport, 3 runs (12 atoms, 6 bands): from 3 s (74 irreducible k-points) to 4 s (201 irreducible k-points) on 4 vCPUs (AMD EPYC), summing to 10 s.", "Together these used 31 vCPU-minutes."]}}